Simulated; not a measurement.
{"formula": "Mg8Ir2Au", "space_group": "C2/m", "property": "Mössbauer parameters", "of": {"nucleus": "197Au"}, "method": {"name": "r²SCAN", "program": "dft", "known_error": "Those of linear gold(I) were 11 to 38% too small, and those of square-planar gold(III) up to 1.9 mm/s off, most of all where the measured one is near zero."}, "notes": ["Spin–orbit coupling is left out, which can move the gradients at and beside Ir and Au. In our tests it moved some heavy elements' by next to nothing, and Bi's in Bi₂Se₃ by over half.", "Where the asymmetry is near 1, the signs and Vzz's axis say little.", "The line was fitted to shifts from −1.47 to +2.45 mm/s, so one outside that range may be further off."], "values": {"sites": {"Au": {"isomer_shift_mm_per_s": null, "quadrupole_splitting_mm_per_s": 1.94, "Vzz_1e21_V_per_m2": 15.9, "asymmetry": 0.99}}}, "structure": {"cell": {"a": 14.649, "b": 4.468, "c": 6.611, "beta": 113.23}, "sites": [["Mg", "4i", 0.1253, 0, 0.4397], ["Mg", "4i", 0.17, 0, 0.913], ["Mg", "4i", 0.3271, 0, 0.769], ["Mg", "4i", 0.4755, 0, 0.2651], ["Ir", "4i", 0.3065, 0, 0.3372], ["Au", "2a", 0, 0, 0]], "relaxed_in": "r²SCAN", "starting_structure": "a calculated one from the Alexandria database"}, "ground_state": {"method": "r²SCAN", "program": "dft", "energy_above_hull_meV_per_atom": 34, "magnetic_order": "none"}, "notes_on_the_results": {"notes": ["The parameters are for atoms at rest. Velocities are for the γ ray of 77.3 keV. The splitting has the sign of eQVzz, for the ground level's tabulated quadrupole moment Q of +547 mb (Stone, IAEA, INDC(NDS)-0833, 2021).", "At Au the isomer shift comes out as +5.64 mm/s.", "At Au the asymmetry is so near 1 that the quadrupole splitting and Vzz have no sign.", "By Löwdin's projections in the DFT code, Au's d orbitals hold 9.82 electrons, and dxy + dx²−y² − (dxz + dyz)/2 − dz² is −0.01, with z along the axis of Vzz. These counts move charge from anions to cations, so they compare only between sites with like neighbours, and to about 0.03 electron. A positive imbalance makes Vzz more positive, but uneven p orbitals, which aren't counted, often outweigh it.", "The isomer shift is against a source in Pt, from the density at the nucleus by a straight line that is fitted to the measured shifts of 12 sites. It misses those by nearly a fifth of their range, so the shift isn't given as a value."]}, "run_times": {"this_property": ["r²SCAN single point with electric field gradients (11 atoms, 1,024 k-points): 3.0 min on 4 vCPUs (Intel Xeon).", "r²SCAN single point with electric field gradients on a coarser k-mesh as a check (11 atoms, 480 k-points): 64 s on 4 vCPUs (Intel Xeon).", "r²SCAN single point (11 atoms, 480 k-points): 20 s on 16 vCPUs (AMD EPYC).", "Together these used 22 vCPU-minutes."]}}